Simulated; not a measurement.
{"formula": "MgMnPtO6", "space_group": "P-31c", "property": "Bader charges", "method": {"name": "r²SCAN, with Bader's analysis of the density", "program": "our DFT code", "known_error": "In our tests on over 100 crystals, our DFT code's and VASP's mean charges of an element differed by 0.01 e in the median, and by about 0.3 e at most, in perchlorates, where our DFT code's match a calculation with all the electrons."}, "notes": ["A Bader charge is not an oxidation state: in a salt it's usually smaller, and in an alloy it also counts how the atoms share the space.", "Our own script averages the atoms' charges, and gives any maximum of the density on a bond between two like atoms of a non-metal or metalloid to those atoms.", "Electrons between the atoms, as in an electride, count as an atom's unless the density has a maximum there.", "The values leave out spin–orbit coupling.", "The remaining notes are on the crystal's structure and ground state.", "Without a U, r²SCAN can turn an insulating oxide or halide with moments into a metal.", "r²SCAN can give a metal moments that are too large, or that the real one lacks, and can choose the wrong order."], "structure": {"cell": {"a": 4.951, "c": 8.279}, "sites": [["Mg", "2c", "1/3", "2/3", 0.25], ["Mn", "2b", 0, 0, 0], ["Pt", "2d", "2/3", "1/3", 0.25], ["O", "12i", 0.0033, 0.3274, 0.6205]], "relaxed_in": "r²SCAN", "starting_structure": "a calculated one from the Alexandria database"}, "values": {"mean_charges_e": {"Mg": 1.75, "Mn": 2.04, "Pt": 1.82, "O": -0.94}, "mean_basin_volumes_Å3": {"Mg": 4.2, "Mn": 6.8, "Pt": 11.6, "O": 10.9}}, "ground_state": {"method": "r²SCAN", "program": "our DFT code", "energy_above_hull_meV_per_atom": 210, "magnetic_order": "ferrimagnetic"}, "run_times": {"this_property": ["Our DFT code, r²SCAN single point with Bader charges (18 atoms, 768 k-points, spin-polarised): 44 s on 16 vCPUs (AMD EPYC)."]}}